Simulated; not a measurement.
{"formula": "Lu2Ti2O7", "space_group": "Fd-3m", "property": "phonon spectrum", "method": {"name": "harmonic phonons by finite displacements in r²SCAN", "program": "Our DFT code for the forces and phonopy 4.13 for the interpolation, with our own scripts for the force constants and sums", "known_error": "In our tests of r²SCAN, 11 of 136 crystals with a measured structure had an imaginary mode, and in 7 crystals whose lowest mode was at 20i to 73i cm⁻¹, VASP's lay within 9 cm⁻¹ of it."}, "notes": ["The force constants are from frozen waves at 3 distinct wavevectors, on a superlattice that is at least 14 Å across.", "The LO–TO splitting is from Born charges and ε∞ found by perturbation theory in our DFT code with r²SCAN.", "The zone's boundary is listed only where a wave doubles the cell.", "The dispersion's lines are in the reciprocal axes of the conventional cell, and run from Γ up to the wave that doubles the primitive cell. A point with * is interpolated, which is least sure for the lowest branches, and can make a real mode imaginary. At ζ = 0 the longitudinal modes have their shift for that direction.", "A negative frequency is an imaginary one.", "The remaining notes are on the crystal's structure and ground state.", "A real form can lie above another if it is made at high pressure or temperature. DFT can also misrank two forms, as r²SCAN puts rutile above anatase, and hcp Co above bcc.", "In a wide-gap oxide of Ti, V, Nb, Ta, Mo or W, the gap in r²SCAN is typically 0 to 15% below the measured edge of absorption, by our tests."], "caution": "Some of these results are doubtful; see the notes after them.", "structure": {"origin_choice": 2, "cell": {"a": 9.999}, "sites": [["Lu", "16c", 0, 0, 0], ["Ti", "16d", 0.5, 0.5, 0.5], ["O", "8a", 0.125, 0.125, 0.125], ["O", "48f", 0.4179, 0.125, 0.125]], "relaxed_in": "r²SCAN", "starting_structure": "a calculated one from the Materials Project"}, "values": {"has_imaginary_modes": true, "most_imaginary_frequency_cm-1": -18, "most_imaginary_at": "Γ", "highest_frequency_cm-1": 831, "optical_frequencies_at_gamma_cm-1": [-18, -18, -18, 51, 51, 57, 57, 57, 65, 65, 65, 80, 80, 80, 149, 149, 149, 172, 172, 219, 219, 219, 226, 257, 257, 257, 299, 299, 299, 305, 305, 305, 330, 330, 363, 375, 375, 375, 409, 434, 434, 434, 451, 451, 451, 484, 484, 513, 547, 547, 547, 565, 565, 565, 575, 575, 575, 608, 608, 608, 802, 802, 802], "frequencies_at_zone_boundary_cm-1": {"L": [-10, 39, 39, 43, 43, 58, 58, 62, 62, 62, 88, 105, 105, 150, 163, 163, 164, 164, 190, 199, 199, 207, 215, 226, 226, 258, 273, 286, 286, 288, 288, 288, 319, 319, 331, 364, 368, 368, 370, 370, 391, 397, 397, 417, 441, 441, 463, 463, 467, 479, 480, 480, 562, 566, 587, 587, 597, 597, 602, 606, 608, 608, 706, 808, 808, 820], "X": [26, 26, 36, 36, 52, 52, 52, 52, 91, 91, 104, 104, 129, 129, 160, 160, 195, 195, 209, 209, 212, 212, 216, 216, 250, 250, 280, 280, 286, 286, 309, 309, 321, 321, 352, 352, 357, 357, 377, 377, 385, 385, 421, 421, 423, 423, 430, 430, 477, 477, 478, 478, 570, 570, 581, 581, 600, 600, 602, 602, 615, 615, 765, 765, 819, 819]}, "dispersion_cm-1": {"(ζ, 0, 0)": {"ζ = 0": [-18, -18, -18, 0, 0, 0, 51, 51, 57, 57, 65, 65, 65, 67, 80, 80, 127, 149, 149, 172, 172, 207, 219, 219, 226, 257, 257, 257, 299, 299, 299, 305, 305, 305, 311, 330, 330, 363, 375, 375, 409, 433, 434, 434, 451, 451, 451, 484, 484, 513, 539, 547, 547, 565, 565, 565, 575, 575, 575, 608, 608, 608, 730, 802, 802, 802], "ζ = 1/2*": [11, 13, 13, 34, 34, 48, 60, 60, 73, 74, 97, 97, 126, 147, 147, 156, 163, 163, 167, 175, 175, 206, 208, 208, 209, 251, 251, 278, 288, 295, 300, 300, 306, 332, 336, 336, 353, 353, 353, 369, 398, 430, 435, 438, 438, 441, 441, 450, 473, 493, 506, 506, 569, 572, 572, 572, 591, 591, 592, 599, 612, 612, 734, 795, 810, 810], "ζ = 1": [26, 26, 36, 36, 52, 52, 52, 52, 91, 91, 104, 104, 129, 129, 160, 160, 195, 195, 209, 209, 212, 212, 216, 216, 250, 250, 280, 280, 286, 286, 309, 309, 321, 321, 352, 352, 357, 357, 377, 377, 385, 385, 421, 421, 423, 423, 430, 430, 477, 477, 478, 478, 570, 570, 581, 581, 600, 600, 602, 602, 615, 615, 765, 765, 819, 819]}, "(ζ, ζ, 0)": {"ζ = 0": [-18, -18, -18, 0, 0, 0, 51, 51, 57, 57, 65, 65, 65, 67, 80, 80, 127, 149, 149, 172, 172, 207, 219, 219, 226, 257, 257, 257, 299, 299, 299, 305, 305, 305, 311, 330, 330, 363, 375, 375, 409, 433, 434, 434, 451, 451, 451, 484, 484, 513, 539, 547, 547, 565, 565, 565, 575, 575, 575, 608, 608, 608, 730, 802, 802, 802], "ζ = 1/2*": [10, 29, 43, 44, 44, 50, 54, 58, 76, 105, 105, 136, 141, 148, 153, 157, 169, 171, 173, 192, 194, 201, 226, 228, 238, 241, 250, 270, 273, 286, 305, 307, 310, 321, 336, 356, 357, 365, 366, 368, 387, 405, 406, 422, 429, 448, 455, 457, 471, 481, 485, 487, 566, 566, 584, 587, 589, 594, 604, 606, 609, 613, 721, 791, 809, 827], "ζ = 1": [26, 26, 36, 36, 52, 52, 52, 52, 91, 91, 104, 104, 129, 129, 160, 160, 195, 195, 209, 209, 212, 212, 216, 216, 250, 250, 280, 280, 286, 286, 309, 309, 321, 321, 352, 352, 357, 357, 377, 377, 385, 385, 421, 421, 423, 423, 430, 430, 477, 477, 478, 478, 570, 570, 581, 581, 600, 600, 602, 602, 615, 615, 765, 765, 819, 819]}, "(ζ, ζ, ζ)": {"ζ = 0": [-18, -18, -18, 0, 0, 0, 51, 51, 57, 57, 65, 65, 65, 67, 80, 80, 127, 149, 149, 172, 172, 207, 219, 219, 226, 257, 257, 257, 299, 299, 299, 305, 305, 305, 311, 330, 330, 363, 375, 375, 409, 433, 434, 434, 451, 451, 451, 484, 484, 513, 539, 547, 547, 565, 565, 565, 575, 575, 575, 608, 608, 608, 730, 802, 802, 802], "ζ = 1/4*": [-15, 26, 26, 37, 37, 56, 56, 59, 59, 63, 68, 99, 99, 121, 150, 150, 154, 166, 166, 173, 173, 202, 202, 211, 228, 230, 270, 270, 286, 286, 286, 312, 318, 318, 320, 349, 349, 364, 366, 366, 400, 428, 433, 433, 440, 440, 456, 466, 466, 494, 514, 514, 555, 565, 581, 581, 585, 585, 586, 607, 609, 609, 719, 805, 805, 812], "ζ = 1/2": [-10, 39, 39, 43, 43, 58, 58, 62, 62, 62, 88, 105, 105, 150, 163, 163, 164, 164, 190, 199, 199, 207, 215, 226, 226, 258, 273, 286, 286, 288, 288, 288, 319, 319, 331, 364, 368, 368, 370, 370, 391, 397, 397, 417, 441, 441, 463, 463, 467, 479, 480, 480, 562, 566, 587, 587, 597, 597, 602, 606, 608, 608, 706, 808, 808, 820]}}, "density_of_states": {"bin_width_cm-1": 50, "percent_of_modes": [8, 6, 7, 9, 8, 8, 8, 9, 8, 8, 1, 10, 5, 0, 1, 1, 3], "percent_imaginary": 0.5}, "mean_frequency_cm-1": null, "zero_point_energy_meV_per_atom": null, "vibrational_entropy_J_per_K_mol_atoms": null, "isochoric_heat_capacity_J_per_K_mol_atoms": null}, "ground_state": {"method": "r²SCAN", "program": "our DFT code", "energy_above_hull_meV_per_atom": 19, "magnetic_order": "none"}, "notes_on_the_results": {"notes": ["There are imaginary modes at 2 of the 3 wavevectors that were calculated. The lowest calculated mode is 18i cm⁻¹ at Γ. It has 94% of its kinetic energy on Lu. Lu moves furthest. So the crystal would probably distort at 0 K, unless zero-point motion prevents it. Heat can make such a structure stable, which harmonic phonons can't show.", "The optical frequencies at Γ are without the shift of the longitudinal modes, which takes none above the highest.", "The sums over the modes don't count as values, since they need every mode to be real. With every imaginary mode, which is 0.5% of all, taken as a real one of the same size, the sums over the zone give a mean frequency of 337 cm⁻¹, a zero-point energy of 62.7 meV per atom, and at 298 K an entropy of 23.5 and a heat capacity of 19.4 J/(K·mol of atoms). The lowest gap in the spectrum runs from 616 to 706 cm⁻¹.", "The remaining notes are on the crystal's structure and ground state.", "The crystal lies 19 meV per atom above another structure of this formula, one built by analogy with a form of Tb₂Ti₂O₇, in space group P2_1."]}, "run_times": {"this_property": ["Our DFT code, r²SCAN single point (22 atoms, 4×4×4 k-mesh): 9 s on 4 vCPUs (AMD EPYC).", "Our DFT code, r²SCAN single point, 19 runs: from 16 s (22 atoms, 4×4×4 k-mesh) to 36 s (44 atoms, 32 k-points) on 16 vCPUs (AMD EPYC), summing to 8.4 min.", "Our DFT code, r²SCAN DFPT permittivity and Born charges with their ground state (22 atoms, 4×4×4 k-mesh, 4×4×4 k-mesh for the density and further k-points of its own for the field's response): 14 s on 16 vCPUs (AMD EPYC).", "phonopy, phonon spectrum and thermal properties from given force constants (22 atoms): 4 s on 4 vCPUs (AMD EPYC).", "phonopy, phonon density of states from given force constants (22 atoms): 2 s on 4 vCPUs (AMD EPYC).", "phonopy, phonon dispersion from given force constants (22 atoms): 2 s on 4 vCPUs (AMD EPYC).", "Together these used 2.3 vCPU-hours."]}}